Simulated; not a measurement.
{"formula": "V12MoRu3", "space_group": "P4/mmm", "property": "optical response and colour of a metal", "method": {"name": "r²SCAN", "program": "dft", "known_error": "In our tests on 21 metals, its reflectance near 633 nm missed the measured one by 4 percentage points in the median, but by 19 to 28 in copper, TiN and AuAl₂, and in an earlier test by 38 in VN."}, "notes": ["The spectrum is that of independent particles, without local fields or spin–orbit coupling. The free electrons' damping isn't calculated, but taken as 0.1 eV. The transitions between bands are smeared by 0.1 eV, and their lifetimes, which would smooth peaks and dips, are left out.", "A reflectance is a flat surface's at normal incidence, and the colour is that of its mirror reflection in daylight. They and ε are means over polarisations. The film is free-standing and has that mean ε, and the sunlight is AM1.5G. The sphere is far smaller than the wavelength, and a value for a range is a mean over photon energy. The dip is the lowest clear local minimum from 390 to 750 nm, and its place is only rough.", "The lowest plasmon is taken as the first energy at which ε₁ rises through zero with an ε₂ under 2, or under 5 if that zero is sharp. The strongest peak of energy loss can lie far higher. Over 8 eV ε₁ often grazes zero, so the plasmon can be many eV wide, and another zero could have counted. Its energy hasn't been tested against measurement."], "values": {"unscreened_plasma_energy_of_free_electrons_eV": 5.38, "least_unscreened_plasma_energy_over_polarisations_eV": 4.93, "polarisation_of_plasmon_and_onset": "across c", "lowest_plasmon_eV": 10.74, "interband_onset_eV": null, "reflectance_percent": {"450 nm": 56, "550 nm": 62, "633 nm": 63, "650 nm": 63}, "permittivity_at_633_nm": {"ε1": -1.8, "ε2": 35}, "dip_in_reflectance": {"wavelength_nm": 460, "reflectance_percent": 56}, "interband_ε2": {"0.5 eV": 84, "0.75 eV": 60, "1 eV": 47, "1.25 eV": 37, "1.5 eV": 40, "2 eV": 34, "3 eV": 28, "5 eV": 12}, "plasmonic_quality_−ε1/ε2_at_633_nm": 0.05, "colour_CIELAB": {"L*": 83, "a*": 0, "b*": 5, "C*": 5}, "sunlight_absorbed_by_an_opaque_piece_percent": 34, "daylight_through_a_10_nm_film_percent": 13, "width_of_hyperbolic_range_eV": 0.0, "absorption_of_a_small_sphere_in_water_um2_per_um3": {"400 to 700 nm": 9.1, "700 to 1350 nm": 3.5}, "mean_interband_ε2_from_800_to_2500_nm": 51}, "structure": {"cell": {"a": 4.218, "c": 11.957}, "sites": [["V", "1a", 0, 0, 0], ["V", "1b", 0, 0, 0.5], ["V", "2g", 0, 0, 0.2524], ["V", "4i", 0, 0.5, 0.1266], ["V", "4i", 0, 0.5, 0.3758], ["Mo", "1c", 0.5, 0.5, 0], ["Ru", "1d", 0.5, 0.5, 0.5], ["Ru", "2h", 0.5, 0.5, 0.252]], "relaxed_in": "r²SCAN", "starting_structure": "a guess, made by putting other elements into another crystal's structure, and relaxing or resizing it with learned potentials"}, "ground_state": {"method": "r²SCAN", "program": "dft", "energy_above_hull_meV_per_atom": 13, "magnetic_order": "none"}, "notes_on_the_results": {"notes": ["The free electrons' plasma energy is 5.38 eV (5.6 across c and 4.9 along c). The plasmon is given for light polarised across c, where the crystal conducts best. That polarisation's ε₁ first rises through zero at 1.68 eV, but with an ε₂ of 34 that is too damped to count as a plasmon. The lowest zero that is sharp, or has little loss, is the plasmon at 10.74 eV.", "For light polarised across c, the ε₂ of the transitions between bands is already over 1 at 0.3 eV, the lowest energy that is looked at, so no onset is given. A clear window, in which it stays under 1 just above the plasmon, is looked for only where the plasmon lies under 5 eV.", "The absorption of a small sphere of it in water has no strong, clear peak between 0.5 and 5 eV, but rises to 35 μm² per μm³ by 5 eV. The sphere's plasmon needs ε₁ near −3.5 and a small ε₂.", "From 2.53 eV to 3.12 eV, ε₁ is negative for one polarisation and positive for another, and that is the widest of several such stretches. But to count as hyperbolic it has to be larger in size than ε₂ in both, and no such range is 0.05 eV wide. Within that stretch it comes nearest at 2.60 eV, where ε is 1.8 + 23i across c and −1.8 + 26i along c."]}, "run_times": {"this_property": ["r²SCAN single point with independent-particle optics (16 atoms, 300 k-points, 75-point k-mesh for the optics, 259 bands, k·p interpolation between the k-points): 5.7 min on 4 vCPUs (Intel Xeon)."]}}